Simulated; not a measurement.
{"formula": "Cu3Ag4", "space_group": "I4/mmm", "property": "orbital make-up of the electronic states", "method": {"name": "r²SCAN, with Löwdin's projections of the states", "program": "our DFT code", "known_error": "In our tests on 61 crystals, our DFT code and VASP agreed within 0.05 eV on a centre and 1 point on a share nine times in ten, but another choice of orbitals often changes a share by 10 to 60% of itself, and typically moves a centre by 0.1 eV, or by 0.3 for an early metal's d and 0.7 for a metal's p."}, "notes": ["Our DFT code projects the states on free atoms' orbitals, made orthogonal by Löwdin's method, and our own script averages over energy, so counts and shares are approximate.", "A shell's centre is the mean energy of the middle 80% of its filled states, over all its element's atoms, and its marks are the means around their 10% and 90% points. Its count includes its share of the bonds, so a formally empty shell has one too.", "Energies are from the Fermi level, and states are counted down to −12 eV. A shell may have gaps between its marks, so its centre is a mean and needn't be a level. Weight in a distant band can pull a mark far out, and the centre too.", "Densities of states are of both spins, and are converged to about 5%, except beside narrow peaks and in dips. Those at the Fermi level are averaged over about 0.1 eV, so beside a steep edge they take in its tail."], "caution": "Some of these results are doubtful; see the notes after them.", "values": {"filled_shells": {"Cu 3d": {"electrons_per_atom": 9.8, "centre_eV": -2.87, "lower_mark_eV": -4.4, "upper_mark_eV": -1.9}, "Ag 4d": {"electrons_per_atom": 9.9, "centre_eV": -4.85, "lower_mark_eV": -6.2, "upper_mark_eV": -3.3}}, "states_at_the_fermi_level_per_eV_per_atom": 0.28, "mean_states_per_eV_per_atom_in_ranges_from_the_fermi_level": {"−1.5 to 0 eV": 0.28, "−0.3 to 0 eV": 0.27, "0 to 0.3 eV": 0.28, "0 to 1.5 eV": 0.27}, "shares_at_the_fermi_level_percent": {"Cu 3d": 14, "Ag 4d": 9, "the rest": 78}, "states_at_the_fermi_level_per_eV_per_atom_of_its_element": {"Cu 3d": 0.09, "Ag 4d": 0.042}}, "structure": {"cell": {"a": 2.868, "c": 25.171}, "sites": [["Cu", "2a", 0, 0, 0], ["Cu", "4e", 0, 0, 0.4447], ["Ag", "4e", 0, 0, 0.1256], ["Ag", "4e", 0, 0, 0.2914]], "relaxed_in": "r²SCAN", "starting_structure": "a calculated one from the Open Quantum Materials Database"}, "ground_state": {"method": "r²SCAN", "program": "our DFT code", "energy_above_hull_meV_per_atom": 52, "magnetic_order": "none"}, "notes_on_the_results": {"notes": ["Within 1.5 eV of the Fermi level the density of states, per eV and atom and averaged over about 0.1 eV, is highest (0.37) at the lower end of that range. Within 1.5 eV of the Fermi level it is lowest (0.23) at the upper end of that range.", "The rest of the states lies in shells that aren't named, such as most elements' outer s, or in no orbital, as between the atoms. At the Fermi level it is so large that the named shells are a poor description. Most metals' empty p shells aren't projected on, so their neighbours' counts and shares take in part of that weight."]}, "run_times": {"this_property": ["Our DFT code, r²SCAN single point with density of states (7 atoms, 12×12×12 k-mesh, 23×23×23 k-mesh for the density of states): 36 s on 16 vCPUs (AMD EPYC)."]}}